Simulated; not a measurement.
{"about": "The threshold displacement energy is the least kinetic energy that one atom of a crystal has to be given for a defect to be left behind. It decides which ions and electrons damage the crystal in plasma etching, ion implantation and electron microscopy, and it depends strongly on the direction of the kick. This record gathers one atom's thresholds in all the directions that were calculated, each of which has a record of its own. Simulators of implantation and radiation damage take the mean over directions. The damage may be among any of the crystal's elements, and not only the struck one.", "case": "Mo, bonded to 6 S, in MoS2 (2H structure)", "method": "Born–Oppenheimer molecular dynamics in r²SCAN, in VASP (plane waves to 300 eV, the PAW files Mo_pv, S, the Γ point alone, no spin, and Gaussian smearing of 0.1 eV), in a cell of 150 atoms at the lattice constants of r²SCAN+rVV10. One atom of the relaxed crystal is given the kick, and our own velocity Verlet integrator moves the atoms on VASP's forces. Friction on the half of the atoms that lie farthest from the kick stands in for the rest of the crystal. A trajectory ends once every atom is back on a site of its own element, though not necessarily its first one, or once the damage has stopped changing. What is left is then relaxed, and counts as damage if an atom is still out of place and the cell lies over 0.5 eV above the perfect one. The kick is raised in strides of 20%, or more while no atom gets far, and the first stride that leaves damage is halved. Where an atom first went over 1.8 bonds and came back, at under two thirds of the threshold, the kicks 9.5% on either side are tried too. This is the bulk crystal, in which the next layer stops an atom that would leave a monolayer.", "limits": "The nuclei are classical and start at rest, with no thermal or zero-point motion, which would blur the threshold. The electrons stay in their lowest state without spin, so excited states and doping play no part. The cell as a whole is neutral, though a vacancy and an interstitial in it can take opposite charges. Damage counts as lasting if it's still there at the end, however small the barrier to its healing, so much of it may not survive at room temperature. A stronger kick doesn't always leave more damage, and a narrow window of damage can be missed between the kicks that were tried, or below them.", "tests_of_the_method": "The cell's size, the friction and the rules for ending a trajectory were tested without DFT, on 180 thresholds in eight classical models of Si, diamond, SiC, GaN, CdTe, quartz and MgO, against longer runs in cells of about 4,000 atoms with no friction, and with the damage relaxed in both. Of the thresholds for any damage, 60% were the same and 86% within 20%, but 8% differed by over a factor of 1.5, and those for a vacancy and an interstitial did about as well. In the same models a search in steps of 9.5% found a lower window of damage in a tenth of the cases, a median 30% lower. The PAW files' errors at short range are from two free atoms' energy in r²SCAN, in VASP at 400 eV, less that with all electrons, in PySCF. Of 24 relaxed vacancy–interstitial pairs that were drawn at random (in Al2O3, AlN, GaAs, Ge, MgO, Si3N4, SiC, SiGe, SiO2), and run for 0.5 ps at about 250 K, 24 lasted. ", "lab_check": "In crystals of this sort these thresholds haven't been checked against measurements. In oxides, the same method's least thresholds for O came out 60% and 72% under two measured ones.", "crystal_in_r²SCAN": {"name": "MoS2 (2H structure)", "axes_in_which_directions_are_indexed_Å": {"a": [3.173, 0.0, 0.0], "b": [-1.587, 2.748, 0.0], "c": [0.0, 0.0, 12.435]}, "volume_per_atom_Å³": 18.07, "masses_Da": {"Mo": 95.95, "S": 32.06}, "shortest_distance_between_the_supercell's_images_Å": 15.0, "the_struck_atom's_bonds_Å": {"S": [2.4, 2.4, 2.4, 2.4, 2.4, 2.4]}, "note": "The cell, and so its axes and volume, are r²SCAN+rVV10's.", "the_struck_atom's_Bader_charge": 1.22, "mean_Bader_charges": {"Mo": 1.22, "S": -0.61}}, "threshold_in_r²SCAN_for_any_lasting_damage": {"least_found": {"eV": 15.0, "direction": "about 3° off [0 0 0 1], 48° from pointing at a bonded neighbour"}, "mean_over_random_directions": {"eV": 25.8, "standard_error_eV": 3.5, "standard_error_as_percent": 14, "directions": 6, "note": "In 1 of its 6 directions, the kick empties a site of another element, and none of Mo."}}, "threshold_in_r²SCAN_for_a_vacancy_and_an_interstitial": {"least_found": {"eV": 15.0, "direction": "about 3° off [0 0 0 1], 48° from pointing at a bonded neighbour"}, "mean_over_random_directions": {"eV": 26.1, "standard_error_eV": 3.4, "standard_error_as_percent": 13, "directions": 6, "note": "In 1 of its 6 directions, the kick empties a site of another element, and none of Mo."}}, "by_direction_in_r²SCAN": [{"direction": "about 3° off [0 0 0 1], 48° from pointing at a bonded neighbour", "unit_vector": [-0.039, 0.035, 0.999], "for_any_lasting_damage_eV": 15.0, "for_a_vacancy_and_an_interstitial_eV": 15.0}, {"direction": "about 3° off [1 1 −2 0], 46° from pointing at a bonded neighbour", "unit_vector": [0.502, 0.863, 0.052], "for_any_lasting_damage_eV": 41.0, "for_a_vacancy_and_an_interstitial_eV": 53.8, "note": "This direction was run again in a slightly larger cell of another shape. The first, which other directions use, repeats along the kick after only five metal atoms, and in MoS2 and WS2 kicks slid that whole endless row, which passed for damage.", "doubts": ["Some of these results are doubtful; see the notes after them."], "notes_on_the_results": {"doubts": ["At 42.8 eV a Mo–Mo distance fell to 1.58 Å, where these PAW files put two free atoms' energy 1.4 eV (3% of the kick) under that with all electrons.", "At 51.4 eV a Mo–Mo distance fell to 1.51 Å, where these PAW files put two free atoms' energy 2.1 eV (4% of the kick) under that with all electrons.", "At 56.3 eV a Mo–Mo distance fell to 1.48 Å, where these PAW files put two free atoms' energy 2.5 eV (4% of the kick) under that with all electrons.", "At 42.8 eV an atom ends 0.68 bonds from its own site, close to where that site would count as empty or not, so the threshold for a vacancy may rest on our choice of that limit.", "At 56.3 eV one of the 2 sites that count as empty has its own atom only 0.83 bonds away, so there may be one vacancy fewer.", "The damage at 42.8 eV lies in a narrow window, since the next stronger kick that was tried, 51.4 eV, left none."]}}, {"direction": "about 3° off [1 0 −1 0], 65° from pointing at a bonded neighbour", "unit_vector": [0.889, 0.457, 0.018], "for_any_lasting_damage_eV": 49.1, "for_a_vacancy_and_an_interstitial_eV": 53.8, "note": "In this direction the damage was watched three times as long as in others, since that of one kick had healed, or seemed to change, after the usual time.", "doubts": ["Some of these results are doubtful; see the notes after them."], "notes_on_the_results": {"doubts": ["At 51.4 eV a site of Mo is filled only by an atom of S that is 0.53 bonds from it, and could also be called empty, so the threshold for a vacancy may rest on our rule for an empty site."]}}, {"direction": "about 3° off [−1 0 1 0], 38° from pointing at a bonded neighbour", "unit_vector": [-0.847, -0.53, -0.039], "for_any_lasting_damage_eV": 41.0, "for_a_vacancy_and_an_interstitial_eV": 49.1, "doubts": ["Some of these results are doubtful; see the notes after them."], "notes_on_the_results": {"doubts": ["At 42.8 eV a site of Mo is filled only by an atom of S that is 0.53 bonds from it, and could also be called empty, so the threshold for a vacancy may rest on our rule for an empty site.", "At 46.9 eV a site of S is filled only by an atom of Mo that is 0.51 bonds from it, and could also be called empty, so the threshold for a vacancy may rest on our rule for an empty site."]}}, {"direction": "about 3° off the line of one of its bonds, towards that neighbour, 3° from pointing at a bonded neighbour", "unit_vector": [-0.688, -0.337, -0.643], "for_any_lasting_damage_eV": 16.4, "for_a_vacancy_and_an_interstitial_eV": 16.4}, {"direction": "about 3° off the line of one of its bonds, away from that neighbour, 42° from pointing at a bonded neighbour", "unit_vector": [0.654, 0.338, 0.677], "for_any_lasting_damage_eV": 26.0, "for_a_vacancy_and_an_interstitial_eV": 26.0}, {"direction": "random direction 1, along [−0.32 1 −0.68 −0.47], 16° from pointing at a bonded neighbour", "unit_vector": [-0.203, 0.604, -0.771], "for_any_lasting_damage_eV": 21.6, "for_a_vacancy_and_an_interstitial_eV": 21.6, "note": "The site that is emptied is one of S."}, {"direction": "random direction 2, along [−1 0.52 0.48 0.11], 36° from pointing at a bonded neighbour", "unit_vector": [-0.961, 0.019, 0.275], "for_any_lasting_damage_eV": 31.1, "for_a_vacancy_and_an_interstitial_eV": 31.1}, {"direction": "random direction 3, along [1 −0.71 −0.29 −0.73], 24° from pointing at a bonded neighbour", "unit_vector": [0.46, -0.111, -0.881], "for_any_lasting_damage_eV": 19.7, "for_a_vacancy_and_an_interstitial_eV": 19.7}, {"direction": "random direction 4, along [−1 0.5 0.5 0.29], 24° from pointing at a bonded neighbour", "unit_vector": [-0.8, 0.004, 0.6], "for_any_lasting_damage_eV": 19.7, "for_a_vacancy_and_an_interstitial_eV": 19.7}, {"direction": "random direction 5, along [0.69 0.31 −1 −0.51], 31° from pointing at a bonded neighbour", "unit_vector": [0.409, 0.447, -0.796], "for_any_lasting_damage_eV": 21.6, "for_a_vacancy_and_an_interstitial_eV": 23.7}, {"direction": "random direction 6, along [−1 0.73 0.27 −0.02], 55° from pointing at a bonded neighbour", "unit_vector": [-0.965, 0.258, -0.052], "for_any_lasting_damage_eV": 41.0, "for_a_vacancy_and_an_interstitial_eV": 41.0}], "structures": {"about": "Lengths are in Å, positions are Cartesian, and atoms are counted from 0.", "primitive_cell": {"symbols": ["Mo", "Mo", "S", "S", "S", "S"], "cell": [[3.1732, 0.0, 0.0], [-1.5866, 2.7481, 0.0], [0.0, 0.0, 12.4355]], "positions": [[0.0, 1.832, 3.1089], [1.5866, 0.916, 9.3266], [0.0, 1.832, 7.7709], [1.5866, 0.916, 4.6646], [1.5866, 0.916, 1.5531], [0.0, 1.832, 10.8823]]}, "struck_atom_of_the_primitive_cell": 0, "supercell_in_primitive_vectors": [[3, 2, -1], [2, 3, 1], [5, 0, 0]], "struck_atom_of_the_supercell": {"number": 0, "starts_at": [0.0, 1.832, 3.109]}}, "run_times": ["a leg of a r²SCAN trajectory in VASP, 192 runs (150 to 168 atoms): 260 to 7,276 s each on 32 vCPUs (AMD EPYC, Intel Xeon).", "r²SCAN relaxation after a trajectory, in VASP, 23 runs (150 to 168 atoms): 397 to 2,455 s each on 32 vCPUs (AMD EPYC, Intel Xeon)."]}